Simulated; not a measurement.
{"material": "amorphous Si₈₆N₁₄ at 2.393 g/cm³", "family": "covalent amorphous films", "design": {"base": "Si", "second": "N", "second_percent": 14, "third": null, "third_percent": 0, "fourth": null, "fourth_percent": 0, "packing": 98}, "nominal_atomic_percent": {"N": 14.0, "Si": 86.0}, "method": "One cell of this glass, which learned potentials quenched from the melt and DFT then relaxed. One cell's values scatter about the glass's. Springs hindered gas molecules from forming while it was hot, and where there is Si they also hinder any O from bonding to C or H. The density is an input. So fast a quench leaves far more dangling bonds than a real film has, and the composition may really crystallise or unmix. VASP then calculated the cells in r²SCAN+rVV10 at one k-point, without spin. A cell counts as relaxed if no force is over 0.15 eV/Å. A learned potential proposes how the ions follow a strain or a field, and directions in which it slides are pinned. That can leave one cell's modulus a fifth too high. The moduli are Voigt's averages, an upper bound. Neighbours are counted within 0.4 Å of the sum of their covalent radii but not across four-membered rings, and their means are over the atoms other than hydrogen. The mean bond length averages each kind of bond's median, and leaves out bonds to hydrogen. The formation energy is from the elements' crystals and molecules, whose runs had their own cutoff and k-meshes, with no correction. The electrons' responses are plain r²SCAN's. The spectrum is of independent electrons on a finer mesh, with the empty bands raised by HSE06's shift. The index is at 633 nm, from ε∞ in a finite field, with that spectrum's dispersion. A defect's absorption can pull a cell's index below √ε∞.", "check_against_measurements": {"summary": "Against measurements on deposited films, at their measured densities, this method's mean error, and its root-mean-square error in a change, were: Young's modulus 15% high and 31% (9 cases, and 4 with no value); index 31% high and 76% (10 cases, and 7 with no value); dielectric constant κ 4% low and 23% (13 cases, and 1 with no value). Over amorphous materials of all sorts, they were 1% high and 2% for 50 bond lengths, and 1% high and 13% for 53 coordination numbers. The index did no better than predicting no change. No formation energy or thermal conductivity was compared.", "properties": {"Young's modulus": {"bar": "missed, with an error in a change of 31%, against a bar of 22% and 143% for predicting no change", "least_change_taken_as_resolved": "37%"}, "dielectric constant κ": {"bar": "missed, with an error in a change of 23%, against a bar of 15% and 40% for predicting no change", "least_change_taken_as_resolved": "27%"}, "mean bond length": {"bar": "missed, with an error in a change of 2.7% among films, against a bar of 2% and 22% for predicting no change", "least_change_taken_as_resolved": "4%"}, "mean coordination number": {"bar": "missed, with an error in a change of 13% (15% among films), against a bar of 10% and 69% for predicting no change", "least_change_taken_as_resolved": "17%"}}, "failed": {"refractive index": "an error in a change of 76%, against a bar of 3.5% and 18% for predicting no change"}}, "atoms_in_the_cell": {"N": 14, "Si": 86}, "density_g_per_cm3": 2.393, "mean_coordination": 3.84, "mean_bond_length_angstrom": 2.236, "formation_energy_ev_per_atom": 0.045, "pressure_gpa": -0.154, "refractive_index": 4.034, "electronic_dielectric_constant": 15.041, "hse06_gap_between_levels_at_gamma_ev": 0.574, "failures": ["It gave no ions' response. The learned potential, which proposes the ions' moves, kept sliding into other minima.", "It gave no elastic constants. The learned potential, which proposes the ions' moves, kept sliding into other minima."], "structure_from_the_learned_potential": {"cubic_cell_side_angstrom": 12.192, "positions_angstrom": {"N": [[6.246, 7.881, 4.291], [3.635, 2.804, 1.527], [5.766, 11.225, 7.653], [8.619, 9.38, 7.723], [6.131, 4.967, 9.589], [0.99, 1.495, 1.436], [8.38, 3.878, 11.119], [7.892, 7.054, 9.254], [11.724, 12.062, 3.019], [10.352, 7.482, 6.512], [6.887, 9.764, 9.931], [5.716, 3.071, 11.59], [0.185, 6.201, 8.167], [9.503, 9.244, 10.295]], "Si": [[9.116, 11.066, 7.828], [3.437, 9.115, 5.671], [2.714, 7.609, 2.834], [3.201, 5.135, 6.032], [8.4, 0.261, 11.195], [3.833, 4.351, 2.338], [3.479, 10.961, 9.861], [0.156, 9.505, 8.412], [6.93, 10.566, 11.529], [11.434, 7.944, 5.185], [7.696, 1.558, 9.317], [0.835, 4.597, 1.218], [6.7, 11.96, 3.483], [8.35, 7.464, 1.293], [6.726, 4.407, 11.162], [1.53, 3.391, 6.543], [2.813, 11.839, 3.671], [4.993, 3.888, 8.661], [8.619, 9.719, 0.856], [9.925, 1.496, 4.962], [10.054, 0.463, 2.849], [10.683, 7.217, 1.472], [10.818, 8.228, 9.801], [7.492, 1.072, 5.412], [3.352, 6.107, 11.154], [1.349, 7.523, 8.549], [7.182, 0.085, 7.511], [9.888, 9.948, 4.696], [9.828, 10.991, 10.048], [0.721, 4.546, 8.421], [2.389, 2.285, 10.71], [1.693, 7.647, 10.895], [5.264, 7.909, 7.759], [5.684, 2.38, 4.775], [8.652, 5.649, 8.358], [7.488, 5.334, 6.24], [3.112, 1.859, 7.291], [6.52, 1.941, 2.56], [8.943, 8.497, 6.293], [2.563, 9.764, 11.638], [4.827, 9.8, 0.361], [2.47, 5.486, 3.891], [0.044, 2.627, 4.706], [11.373, 4.603, 11.766], [0.456, 10.671, 12.186], [12.104, 0.752, 0.279], [6.185, 6.711, 9.515], [6.795, 7.56, 5.931], [5.012, 2.11, 0.69], [4.681, 8.549, 3.796], [0.322, 1.347, 10.239], [2.697, 5.996, 1.133], [11.7, 6.91, 11.552], [2.452, 11.88, 7.877], [10.598, 11.743, 6.148], [11.364, 3.337, 9.757], [4.102, 0.705, 11.067], [8.706, 5.262, 4.158], [4.345, 11.176, 6.609], [10.707, 6.71, 8.014], [11.797, 10.345, 3.292], [5.575, 2.134, 10.066], [8.6, 10.808, 2.918], [0.308, 4.603, 3.481], [6.023, 5.097, 2.3], [9.828, 1.312, 0.642], [7.188, 6.847, 3.251], [6.64, 6.198, 0.379], [0.59, 10.972, 6.637], [9.345, 3.639, 0.371], [8.189, 8.783, 9.289], [8.993, 3.567, 9.505], [0.9, 0.95, 3.08], [12.143, 11.206, 9.986], [5.159, 7.55, 11.512], [5.491, 10.013, 8.893], [1.533, 10.067, 4.66], [2.051, 2.708, 0.788], [3.139, 7.271, 7.085], [4.772, 10.656, 2.699], [5.385, 4.176, 6.311], [8.005, 3.784, 2.383], [10.851, 6.226, 3.64], [11.058, 9.499, 1.242], [3.971, 0.871, 5.314], [2.846, 4.346, 9.601]]}}, "structure_relaxed_by_dft": {"cubic_cell_side_angstrom": 12.192, "positions_angstrom": {"N": [[6.267, 7.912, 4.317], [3.631, 2.903, 1.458], [5.778, 11.196, 7.645], [8.651, 9.366, 7.729], [6.114, 4.978, 9.59], [0.995, 1.533, 1.43], [8.368, 3.887, 11.114], [7.902, 7.049, 9.258], [11.728, 12.075, 2.999], [10.376, 7.467, 6.549], [6.893, 9.757, 9.933], [5.718, 3.077, 11.568], [0.207, 6.223, 8.218], [9.514, 9.264, 10.308]], "Si": [[9.124, 11.062, 7.811], [3.413, 9.112, 5.656], [2.856, 7.46, 2.88], [3.192, 5.09, 6.054], [8.401, 0.28, 11.184], [3.85, 4.33, 2.426], [3.467, 10.946, 9.861], [0.22, 9.498, 8.474], [6.965, 10.579, 11.527], [11.49, 7.95, 5.248], [7.691, 1.545, 9.289], [0.787, 4.61, 1.208], [6.708, 11.943, 3.483], [8.33, 7.489, 1.278], [6.717, 4.425, 11.161], [1.495, 3.354, 6.559], [2.802, 11.887, 3.701], [5.0, 3.872, 8.635], [8.641, 9.731, 0.846], [9.91, 1.468, 4.976], [10.045, 0.476, 2.842], [10.651, 7.198, 1.486], [10.837, 8.245, 9.828], [7.449, 1.055, 5.409], [3.422, 6.007, 11.16], [1.401, 7.508, 8.617], [7.184, 0.064, 7.503], [9.923, 9.887, 4.665], [9.833, 11.009, 10.036], [0.719, 4.547, 8.423], [2.407, 2.282, 10.68], [1.723, 7.612, 10.998], [5.249, 7.889, 7.757], [5.671, 2.394, 4.751], [8.661, 5.633, 8.369], [7.481, 5.337, 6.246], [3.119, 1.875, 7.341], [6.518, 1.928, 2.552], [8.962, 8.459, 6.308], [2.562, 9.762, 11.661], [4.839, 9.845, 0.349], [2.412, 5.374, 3.921], [0.023, 2.616, 4.728], [11.352, 4.6, 11.741], [0.451, 10.662, 12.184], [12.109, 0.745, 0.284], [6.194, 6.711, 9.503], [6.801, 7.567, 5.959], [5.028, 2.147, 0.673], [4.72, 8.586, 3.829], [0.335, 1.352, 10.242], [2.548, 6.106, 1.044], [11.691, 6.913, 11.565], [2.454, 11.86, 7.852], [10.594, 11.681, 6.108], [11.356, 3.323, 9.736], [4.104, 0.7, 11.058], [8.705, 5.303, 4.15], [4.347, 11.166, 6.597], [10.713, 6.733, 8.073], [11.811, 10.357, 3.226], [5.577, 2.13, 10.038], [8.618, 10.806, 2.913], [0.247, 4.589, 3.469], [5.986, 5.161, 2.285], [9.825, 1.33, 0.649], [7.189, 6.886, 3.243], [6.614, 6.228, 0.353], [0.585, 10.913, 6.625], [9.325, 3.672, 0.375], [8.209, 8.773, 9.295], [8.975, 3.549, 9.498], [0.9, 0.968, 3.076], [12.145, 11.222, 9.993], [5.149, 7.594, 11.464], [5.488, 10.0, 8.897], [1.533, 10.06, 4.635], [2.036, 2.745, 0.744], [3.127, 7.254, 7.062], [4.758, 10.695, 2.705], [5.38, 4.173, 6.31], [7.942, 3.818, 2.377], [10.855, 6.276, 3.659], [11.03, 9.48, 1.197], [3.973, 0.891, 5.355], [2.85, 4.31, 9.554]]}}, "run_times": ["melt and quenches on learned NEPs in LAMMPS, and an anneal on PET-MAD-S 1.6, 6 runs (100 atoms): 3,147 to 4,572 s each on 4 vCPUs (AMD EPYC).", "r²SCAN+rVV10 relaxation in VASP, 6 runs (100 atoms): 517 to 1,412 s each on 16 vCPUs (AMD EPYC, Intel Xeon).", "r²SCAN response to a field in VASP, 3 runs (100 atoms): 2,027 to 2,761 s each on 16 vCPUs (AMD EPYC, Intel Xeon).", "r²SCAN+rVV10 force constants in VASP, 2 runs (100 atoms): 625 to 673 s each on 16 vCPUs (AMD EPYC).", "r²SCAN+rVV10 elastic constants in VASP, 5 runs (100 atoms): 1,142 to 1,935 s each on 16 vCPUs (AMD EPYC, Intel Xeon).", "HSE06 levels in VASP, 4 runs (100 atoms): 109 to 137 s each on 16 vCPUs (AMD EPYC).", "r²SCAN optical spectrum in VASP, 4 runs (100 atoms): 468 to 673 s each on 16 vCPUs (AMD EPYC, Intel Xeon).", "r²SCAN response to a field in VASP, with no result: 60 s on 16 vCPUs (Intel Xeon).", "r²SCAN+rVV10 force constants in VASP, with no result: 515 s on 16 vCPUs (AMD EPYC).", "r²SCAN+rVV10 elastic constants in VASP, with no result: 335 s on 16 vCPUs (AMD EPYC)."]}